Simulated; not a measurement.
{"formula": "Si(CN2)2", "space_group": "Pn-3m", "property": "band gap", "method": {"name": "HSE06, without phonons or spin–orbit coupling, but for the values that name the coupling", "program": "dft"}, "structure": {"origin_choice": 2, "cell": {"a": 6.641}, "sites": [["Si", "2a", 0.25, 0.25, 0.25], ["C", "4b", 0, 0, 0], ["N", "8e", 0.1043, 0.1043, 0.1043]], "relaxed_in": "r²SCAN", "starting_structure": "a calculated one from the Materials Project"}, "values": {"band_gap_eV": 5.57, "gap_type": "direct", "valence_top_at": "Γ", "conduction_bottom_at": "Γ", "least_direct_gap_eV": 5.57, "band_gap_with_spin_orbit_eV": 5.57}, "ground_state": {"method": "r²SCAN", "program": "dft", "energy_above_hull_meV_per_atom": 222, "band_gap_eV": 4.82, "magnetic_order": "none"}, "notes_on_the_results": {"notes": ["Spin–orbit coupling doesn't change the gap in r²SCAN on this structure, and so is taken not to change HSE06's."], "on_the_method": {"known_error": "In our tests on crystals other than halides to which it gave 4 to 6 eV, HSE06 missed 14 measured band gaps by 0.4 eV on average, nearly always too narrow, and 28 edges of absorption by as much, either way."}}, "run_times": {"this_property": ["HSE06 single point with band energies (14 atoms, 3×3×3 k-mesh, bands at 4 k-points): 28 s on 16 vCPUs (AMD EPYC).", "r²SCAN+SOC single point with band energies (14 atoms, 32 k-points, with a search for the band edges): 62 s on 16 vCPUs (Intel Xeon).", "Together these used 24 vCPU-minutes.", "Of these, the runs added for a study of the band edges with spin–orbit coupling used 17 vCPU-minutes."]}}